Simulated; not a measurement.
{"material": "Pb(111) on ZrO₂(−111) (baddeleyite structure)", "family": "metal films on oxides and halides", "design": {"metal": "Pb(111)", "substrate": "ZrO2(-111)"}, "interface": "Pb(111) on ZrO₂(−111) (baddeleyite structure)", "metal_structure": "fcc", "model": "A clean film on a clean face, at 0 K. It is strained to a common cell with at least six of its atoms to a layer, and never to a smaller one or a multiple of that, even where the two lattices match, so it usually meets the face at many different sites. The work of adhesion is the work to part them, or twice the metal's surface energy if that is less. The contact angle follows from it by the Young–Dupré equation.", "method": "r²SCAN+rVV10 with PAW at 450 eV, in the DFT code. The learned potential PET-MAD searched for the face's reconstruction and the film's placing, and DFT relaxed the lowest that it found, with the ceramic's lower half held and the film's outer layers rigid. There is no dipole correction. Each material's crystal and surface energy, and an insulator's band edges, were calculated once beforehand, and aren't among this design's timed runs.", "check_against_measurements": {"summary": "The work of adhesion was compared with published wetting, mostly read at second hand (Harding 1970, Ogino 1973, Li 1992, Gladkikh 2015, and others). Nearly all is of liquid drops, whose works were divided by 0.78, the median ratio of the liquids' measured tensions to the calculated surface energies. On 46 pairs, changes were 0.73 J/m² off, against 0.84 for predicting none, but changes of substrate alone were no better than predicting none, and Fe, Co and Ni on silica came out about 1 J/m² too low. So the least change is supported only for a change of metal. A single contact angle, fitted to all pairs, does better, at 0.60. Pairs that reacted in the laboratory were left out, though some are allowed here, such as Ti on MgO. The angle was not scored, and the height and the barrier are unchecked. Three pairs that were found later, on Y₂O₃ and BaTiO₃, were missed by 0.4 to 0.6 J/m², and leave those figures nearly as they are. Only 16 of the listed crystals were compared, so the rest are unchecked, as are films of Sb, Bi and compounds.", "properties": {"work of adhesion": {"bar": "missed, with an error in a change of 0.73 J/m² where at most 0.45 was allowed, and 73% of signs right where 80% were needed", "least_change_taken_as_resolved": "0.8 J/m²"}}, "failed": {"a work of adhesion's change between two substrates": "an error in a change of 0.68 J/m², against a bar of 0.45 and 0.60 for predicting no change"}}, "warnings": ["To fit the cell, the film is strained by over 7% in one direction, far more than a thick film would hold. The work to part is that strained film's, while the metal's surface energy, which sets the contact angle and caps the work of adhesion, is the unstrained one."], "work_of_adhesion_J_per_m2": 0.47, "work_to_part_J_per_m2": 0.47, "work_to_part_before_sides_relax_J_per_m2": 0.54, "work_to_part_by_PET_MAD_J_per_m2": 0.23, "given_back_as_sides_relax_J_per_m2": {"film": 0.02, "ceramic": 0.05}, "contact_angle_degrees": 90, "metal_surface_energy_J_per_m2": 0.47, "ceramic_surface_energy_mean_of_both_faces_J_per_m2": 1.38, "first_layer_above_highest_ceramic_atom_angstrom": 2.48, "first_layer_to_nearest_ceramic_atom": {"Pb–O": {"least_angstrom": 2.42, "mean_angstrom": 3.25, "film_atoms": 12, "film_atoms_near_the_least": 3, "near_means_within_angstrom": 0.35}, "Pb–Zr": {"least_angstrom": 3.62, "mean_angstrom": 3.92, "film_atoms": 12, "film_atoms_near_the_least": 8, "near_means_within_angstrom": 0.35}}, "in_the_top_angstrom_of_a_cell_of_the_bare_face": "4 O and 1 Zr", "area_angstrom2": 133.0, "film_principal_strains": [0.0747, -0.0292], "angle_as_laid_between_film_shortest_in_plane_bond_and_face_shortest_repeat_degrees": 8.5, "k_mesh": [4, 2, 1], "electron_barrier_with_HSE06_edges_eV": 1.2, "ceramic_HSE06_gap_on_its_mesh_eV": 5.23, "barrier_range_over_the_middle_atoms_eV": 0.8, "barrier_definition": "The bulk's HSE06 conduction edge, lined up on the electrostatic potential at the slab's middle atoms, less the slab's r²SCAN+rVV10 Fermi level. The range is the span of those atoms' line-ups. That span is between single sites of a thin, relaxed slab, and isn't the mean's error. In 173 test designs the innermost atoms alone moved the mean by at most about 0.25 eV.", "bulk_HSE06_and_r2SCAN_edges_seconds_on_16_CPUs": 103, "crystals": ["ZrO₂ is indexed in P21/c, with a = 5.131 Å, b = 5.232 Å, c = 5.290 Å, β = 99.2°, as DFT relaxed it."], "structure_relaxed_by_PET_MAD": {"cell_angstrom": [[3.255, 6.566, 0.0], [-17.009, 6.566, 0.0], [0.0, 0.0, 30.922]], "elements": ["O", "O", "O", "O", "O", "O", "O", "O", "O", "Zr", "Zr", "Zr", "O", "O", "O", "Zr", "Zr", "Zr", "Zr", "Zr", "Zr", "O", "O", "O", "Zr", "Zr", "Zr", "O", "O", "O", "O", "O", "O", "O", "O", "O", "O", "O", "O", "O", "O", "O", "O", "O", "O", "Zr", "Zr", "Zr", "O", "O", "O", "Zr", "Zr", "Zr", "Zr", "Zr", "Zr", "O", "O", "O", "Zr", "Zr", "Zr", "O", "O", "O", "O", "O", "O", "O", "O", "O", "O", "O", "O", "O", "O", "O", "O", "O", "O", "Zr", "Zr", "Zr", "O", "O", "O", "Zr", "Zr", "Zr", "Zr", "Zr", "Zr", "O", "O", "O", "Zr", "Zr", "Zr", "O", "O", "O", "O", "O", "O", "O", "O", "O", "Pb", "Pb", "Pb", "Pb", "Pb", "Pb", "Pb", "Pb", "Pb", "Pb", "Pb", "Pb", "Pb", "Pb", "Pb", "Pb", "Pb", "Pb", "Pb", "Pb", "Pb", "Pb", "Pb", "Pb", "Pb", "Pb", "Pb", "Pb", "Pb", "Pb", "Pb", "Pb", "Pb", "Pb", "Pb", "Pb", "Pb", "Pb", "Pb", "Pb", "Pb", "Pb", "Pb", "Pb", "Pb", "Pb", "Pb", "Pb"], "positions_angstrom": [[-8.527, 8.137, 5.5], [-1.772, 8.137, 5.5], [-15.281, 8.137, 5.5], [-5.552, 9.013, 5.938], [-2.052, 2.448, 5.938], [-12.307, 9.013, 5.938], [-10.285, 5.801, 6.017], [-3.531, 5.801, 6.017], [-13.785, 12.367, 6.017], [-3.543, 8.064, 6.373], [-0.044, 1.498, 6.373], [-10.298, 8.064, 6.373], [-6.641, 3.634, 6.358], [0.113, 3.634, 6.358], [-10.141, 10.199, 6.358], [-8.654, 4.407, 6.643], [-1.899, 4.407, 6.643], [-12.154, 10.973, 6.643], [-5.319, 5.115, 6.913], [1.436, 5.115, 6.913], [-12.073, 5.115, 6.913], [-7.284, 6.0, 6.698], [-0.53, 6.0, 6.698], [-14.039, 6.0, 6.698], [-7.156, 8.067, 6.938], [-3.656, 1.501, 6.938], [-13.91, 8.067, 6.938], [-7.359, 10.236, 7.44], [-3.859, 3.671, 7.44], [-14.114, 10.236, 7.44], [-5.155, 7.091, 7.634], [1.6, 7.091, 7.634], [-11.909, 7.091, 7.634], [-9.124, 8.015, 7.989], [-2.37, 8.015, 7.989], [-15.879, 8.015, 7.989], [-8.408, 4.09, 8.623], [-1.653, 4.09, 8.623], [-11.908, 10.656, 8.623], [-5.605, 4.805, 9.0], [1.15, 4.805, 9.0], [-12.359, 4.805, 9.0], [-6.884, 8.273, 9.226], [-3.384, 1.708, 9.226], [-13.639, 8.273, 9.226], [-7.13, 10.483, 9.546], [-3.63, 3.917, 9.546], [-13.884, 10.483, 9.546], [-10.166, 5.962, 9.634], [-3.412, 5.962, 9.634], [-13.666, 12.528, 9.634], [-5.38, 6.855, 9.808], [1.375, 6.855, 9.808], [-12.134, 6.855, 9.808], [-8.865, 7.52, 9.969], [-2.111, 7.52, 9.969], [-15.62, 7.52, 9.969], [-4.072, 8.43, 10.158], [-0.571, 1.866, 10.159], [-10.827, 8.432, 10.159], [-7.128, 3.906, 10.231], [-0.374, 3.908, 10.229], [-10.63, 10.475, 10.234], [-7.331, 6.107, 10.582], [-0.576, 6.111, 10.585], [-14.085, 6.111, 10.588], [-8.635, 9.569, 10.806], [-5.133, 3.003, 10.808], [-15.388, 9.569, 10.804], [-9.088, 3.741, 11.179], [-2.33, 3.744, 11.177], [-12.587, 10.305, 11.183], [-5.118, 6.409, 11.844], [1.641, 6.411, 11.84], [-11.871, 6.4, 11.837], [-9.085, 7.272, 12.168], [-2.331, 7.275, 12.174], [-15.834, 7.276, 12.171], [-6.877, 4.158, 12.37], [-0.118, 4.171, 12.366], [-10.373, 10.732, 12.374], [-7.123, 6.329, 12.789], [-0.366, 6.335, 12.791], [-13.867, 6.336, 12.803], [-6.962, 8.38, 13.093], [-3.458, 1.819, 13.09], [-13.721, 8.387, 13.117], [-8.924, 9.275, 12.872], [-5.425, 2.708, 12.879], [1.332, 2.715, 12.866], [-5.591, 9.973, 13.145], [-2.086, 3.414, 13.142], [-12.34, 9.979, 13.152], [-7.614, 10.771, 13.42], [-4.107, 4.206, 13.424], [-14.368, 10.779, 13.421], [-3.933, 6.319, 13.445], [2.839, 6.33, 13.431], [-10.673, 6.324, 13.426], [-3.985, 8.566, 13.761], [-0.472, 2.016, 13.75], [-10.734, 8.568, 13.75], [-8.682, 5.378, 13.854], [-1.925, 5.383, 13.847], [-12.182, 11.949, 13.848], [-5.772, 6.207, 14.345], [1.009, 6.244, 14.342], [-12.491, 6.26, 14.348], [-14.282, 10.106, 16.848], [-12.765, 13.452, 16.878], [-16.36, 12.812, 16.703], [-19.984, 12.348, 16.934], [-14.834, 16.099, 16.91], [-18.368, 15.623, 16.864], [-22.002, 15.107, 16.881], [-25.738, 14.445, 16.869], [-20.196, 18.518, 16.569], [-24.055, 17.729, 16.927], [-10.794, 10.571, 16.894], [-9.249, 13.726, 16.644], [-12.431, 9.43, 19.582], [-10.86, 12.664, 19.576], [-14.373, 12.2, 19.58], [-18.146, 11.586, 19.636], [-12.755, 15.51, 19.523], [-16.458, 14.95, 19.619], [-20.028, 14.453, 19.558], [-23.746, 13.867, 19.535], [-18.464, 17.696, 19.564], [-22.098, 17.156, 19.6], [-25.765, 16.56, 19.549], [-24.115, 19.869, 19.547], [-10.263, 8.961, 22.561], [-8.636, 12.244, 22.561], [-12.284, 11.697, 22.561], [-15.933, 11.15, 22.561], [-10.657, 14.98, 22.561], [-14.306, 14.433, 22.561], [-17.954, 13.886, 22.561], [-21.603, 13.338, 22.561], [-16.327, 17.168, 22.561], [-19.975, 16.621, 22.561], [-23.624, 16.074, 22.561], [-21.996, 19.357, 22.561], [-14.043, 10.42, 25.422], [-12.416, 13.703, 25.422], [-16.064, 13.156, 25.422], [-19.713, 12.609, 25.422], [-14.437, 16.439, 25.422], [-18.085, 15.892, 25.422], [-21.734, 15.345, 25.422], [-25.382, 14.798, 25.422], [-20.106, 18.628, 25.422], [-23.755, 18.08, 25.422], [-10.394, 10.968, 25.422], [-8.767, 14.25, 25.422]]}, "structure_relaxed_by_DFT": {"cell_angstrom": [[3.255, 6.566, 0.0], [-17.009, 6.566, 0.0], [0.0, 0.0, 30.922]], "elements": ["O", "O", "O", "O", "O", "O", "O", "O", "O", "Zr", "Zr", "Zr", "O", "O", "O", "Zr", "Zr", "Zr", "Zr", "Zr", "Zr", "O", "O", "O", "Zr", "Zr", "Zr", "O", "O", "O", "O", "O", "O", "O", "O", "O", "O", "O", "O", "O", "O", "O", "O", "O", "O", "Zr", "Zr", "Zr", "O", "O", "O", "Zr", "Zr", "Zr", "Zr", "Zr", "Zr", "O", "O", "O", "Zr", "Zr", "Zr", "O", "O", "O", "O", "O", "O", "O", "O", "O", "O", "O", "O", "O", "O", "O", "O", "O", "O", "Zr", "Zr", "Zr", "O", "O", "O", "Zr", "Zr", "Zr", "Zr", "Zr", "Zr", "O", "O", "O", "Zr", "Zr", "Zr", "O", "O", "O", "O", "O", "O", "O", "O", "O", "Pb", "Pb", "Pb", "Pb", "Pb", "Pb", "Pb", "Pb", "Pb", "Pb", "Pb", "Pb", "Pb", "Pb", "Pb", "Pb", "Pb", "Pb", "Pb", "Pb", "Pb", "Pb", "Pb", "Pb", "Pb", "Pb", "Pb", "Pb", "Pb", "Pb", "Pb", "Pb", "Pb", "Pb", "Pb", "Pb", "Pb", "Pb", "Pb", "Pb", "Pb", "Pb", "Pb", "Pb", "Pb", "Pb", "Pb", "Pb"], "positions_angstrom": [[-8.527, 8.137, 5.5], [-1.772, 8.137, 5.5], [-15.281, 8.137, 5.5], [-5.552, 9.013, 5.938], [-2.052, 2.448, 5.938], [-12.307, 9.013, 5.938], [-10.285, 5.801, 6.017], [-3.531, 5.801, 6.017], [-13.785, 12.367, 6.017], [-3.543, 8.064, 6.373], [-0.044, 1.498, 6.373], [-10.298, 8.064, 6.373], [-6.641, 3.634, 6.358], [0.113, 3.634, 6.358], [-10.141, 10.199, 6.358], [-8.654, 4.407, 6.643], [-1.899, 4.407, 6.643], [-12.154, 10.973, 6.643], [-5.319, 5.115, 6.913], [1.436, 5.115, 6.913], [-12.073, 5.115, 6.913], [-7.284, 6.0, 6.698], [-0.53, 6.0, 6.698], [-14.039, 6.0, 6.698], [-7.156, 8.067, 6.938], [-3.656, 1.501, 6.938], [-13.91, 8.067, 6.938], [-7.359, 10.236, 7.44], [-3.859, 3.671, 7.44], [-14.114, 10.236, 7.44], [-5.155, 7.091, 7.634], [1.6, 7.091, 7.634], [-11.909, 7.091, 7.634], [-9.124, 8.015, 7.989], [-2.37, 8.015, 7.989], [-15.879, 8.015, 7.989], [-8.408, 4.09, 8.623], [-1.653, 4.09, 8.623], [-11.908, 10.656, 8.623], [-5.605, 4.805, 9.0], [1.15, 4.805, 9.0], [-12.359, 4.805, 9.0], [-6.884, 8.273, 9.226], [-3.384, 1.708, 9.226], [-13.639, 8.273, 9.226], [-7.13, 10.483, 9.546], [-3.63, 3.917, 9.546], [-13.884, 10.483, 9.546], [-10.166, 5.962, 9.634], [-3.412, 5.962, 9.634], [-13.666, 12.528, 9.634], [-5.38, 6.855, 9.808], [1.375, 6.855, 9.808], [-12.134, 6.855, 9.808], [-8.865, 7.52, 9.969], [-2.111, 7.52, 9.969], [-15.62, 7.52, 9.969], [-4.078, 8.433, 10.124], [-0.577, 1.868, 10.125], [-10.834, 8.434, 10.128], [-7.132, 3.906, 10.248], [-0.379, 3.906, 10.246], [-10.632, 10.475, 10.251], [-7.341, 6.104, 10.553], [-0.586, 6.106, 10.554], [-14.094, 6.106, 10.556], [-8.642, 9.573, 10.79], [-5.141, 3.007, 10.787], [-15.396, 9.574, 10.787], [-9.093, 3.736, 11.158], [-2.335, 3.735, 11.156], [-12.59, 10.302, 11.159], [-5.121, 6.394, 11.804], [1.637, 6.394, 11.8], [-11.871, 6.374, 11.796], [-9.093, 7.283, 12.14], [-2.337, 7.286, 12.141], [-15.843, 7.289, 12.14], [-6.885, 4.147, 12.354], [-0.128, 4.158, 12.351], [-10.382, 10.722, 12.36], [-7.113, 6.327, 12.79], [-0.363, 6.332, 12.784], [-13.858, 6.332, 12.802], [-6.964, 8.385, 13.042], [-3.463, 1.822, 13.043], [-13.719, 8.394, 13.044], [-8.926, 9.273, 12.89], [-5.427, 2.706, 12.89], [1.331, 2.716, 12.88], [-5.595, 9.967, 13.153], [-2.093, 3.408, 13.153], [-12.344, 9.975, 13.155], [-7.614, 10.771, 13.402], [-4.107, 4.206, 13.39], [-14.365, 10.78, 13.397], [-3.93, 6.321, 13.426], [2.846, 6.335, 13.411], [-10.667, 6.326, 13.403], [-4.008, 8.554, 13.708], [-0.498, 1.999, 13.698], [-10.763, 8.558, 13.699], [-8.686, 5.38, 13.812], [-1.934, 5.389, 13.805], [-12.188, 11.956, 13.805], [-5.773, 6.21, 14.294], [1.0, 6.245, 14.286], [-12.497, 6.279, 14.293], [-14.314, 10.153, 16.786], [-12.733, 13.452, 16.841], [-16.375, 12.872, 16.676], [-19.911, 12.457, 16.867], [-14.77, 16.177, 16.842], [-18.344, 15.67, 16.755], [-21.953, 15.226, 16.792], [-25.71, 14.526, 16.808], [-20.225, 18.508, 16.617], [-24.066, 17.825, 16.873], [-10.752, 10.653, 16.856], [-9.224, 13.867, 16.633], [-12.426, 9.54, 19.514], [-10.729, 12.816, 19.558], [-14.382, 12.298, 19.547], [-18.072, 11.701, 19.573], [-12.732, 15.566, 19.454], [-16.425, 15.046, 19.536], [-19.999, 14.562, 19.457], [-23.658, 13.96, 19.482], [-18.438, 17.79, 19.492], [-22.094, 17.237, 19.512], [-25.75, 16.636, 19.505], [-24.096, 19.991, 19.503], [-10.298, 8.887, 22.33], [-8.67, 12.17, 22.33], [-12.319, 11.623, 22.33], [-15.968, 11.076, 22.33], [-10.692, 14.906, 22.33], [-14.34, 14.359, 22.33], [-17.989, 13.812, 22.33], [-21.637, 13.264, 22.33], [-16.361, 17.094, 22.33], [-20.01, 16.547, 22.33], [-23.658, 16.0, 22.33], [-22.031, 19.283, 22.33], [-14.078, 10.346, 25.19], [-12.45, 13.629, 25.19], [-16.099, 13.082, 25.19], [-19.747, 12.535, 25.19], [-14.471, 16.365, 25.19], [-18.12, 15.818, 25.19], [-21.768, 15.271, 25.19], [-25.417, 14.723, 25.19], [-20.141, 18.553, 25.19], [-23.79, 18.006, 25.19], [-10.429, 10.893, 25.19], [-8.802, 14.176, 25.19]]}, "run_times": ["search of a film's placings with PET-MAD (156 atoms): 156 s on 16 vCPUs (AMD EPYC).", "r²SCAN+rVV10 relaxation of a slab, 5 runs (48 to 156 atoms): 95 to 1,238 s each on 16 vCPUs (AMD EPYC).", "r²SCAN+rVV10 levels of a slab (156 atoms): 149 s on 16 vCPUs (AMD EPYC)."]}